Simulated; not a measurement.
{"subject": "A step of wet etching: the Ge–Ge bond of Ge(GeH₃)₂(OH)–GeH₃, attacked in water by H₃O⁺ (hydrolysis), with 3 further water molecules", "context": "The cluster is a free molecule that stands for one site of germanium, with no lattice to hold it. The etchant is met in acid baths. Clusters and etchants are crossed systematically, so this needn't be a workable etch, and one step's rate isn't a film's etch rate.", "cluster_smiles": "[OH][Ge:1]([GeH3])([GeH3])[GeH3:2]", "etchant_smiles": "[OH3+:3]", "numbered_atoms": "1 is the centre, 2 leaves it, and 3 or an atom like it attacks. Protons on N, O, S and halogens are free to move, so the names are of the starting forms.", "total_charge": 1, "method": {"search": "A learned potential (OrbMol-v2), with a correction for the solvent that we fitted to DFT, searched at random for the complexes, intermediates and saddles, with protons passing directly or by way of the other molecules. It kept only paths on which the named etchant breaks the named bond, though a water may bind the centre too, and which leave the cluster's other bonds whole. So an attack by another of the molecules, on another bond or on a capping group may be faster. Most of that search ran on a quicker network that we taught to copy the potential, which then refined the lowest. All structures are closed shells, so no path by way of radicals, or of the solid's own electrons and holes, was searched.", "structures_and_vibrations": "B3LYP-D4 in PySCF, in a C-PCM continuum of water with SMD's radii (but at least 2 Å for metals), then converged the lowest candidates, followed each saddle downhill to both its ends by relaxations in short steps, and gave the vibrations, by differences of its forces. Its basis is def2-SVP on H to F, and def2-TZVP on heavier atoms without the main groups' f functions, with diffuse functions on N, chalcogens and halogens. Every structure, vibration and energy here is from DFT or beyond. ", "energies": "Final energies are single points by PySCF, in the def2-TZVPD basis with density fitting, in SMD's continuum of water at 25 °C, with SMD18's radii for Br and I and at least 2 Å for each metal. Elements past Kr have def2's scalar-relativistic core potentials, and there is no other relativity, no spin–orbit coupling and no counterpoise correction. The second continuum is C-PCM, with 1.2 times the van der Waals radii (1.32 Å for H, and at least 2.4 Å for metals) and no surface tensions. The values in a vacuum are on the same structures. There most ions with two or more negative charges don't bind their last electrons, which only the basis holds in. CCSD(T) is a composite estimate of its basis limit in a vacuum, with ωB97M-V's solvation energy added: Hartree–Fock in quadruple zeta, MP2's correlation extrapolated from triple and quadruple zeta (both by PySCF), and Psi4's DLPNO-CCSD(T) less its local MP2 in triple zeta, with its normal cut-offs, but for a tight one on pairs and looser ones on triples. The bases are jun-cc-pV(n+d)Z for H, B to F and Al to Cl, cc-pwCVnZ for the d block, and aug-cc-pwCVnZ less its highest diffuse shell for the heavier p block, with core potentials from Cu on. The d block's outer cores and the heavier p block's d shells are correlated, and other cores are frozen. On 14 small reactions of ours, the local approximation was 0.014 eV (0.6% of their mean size) from canonical CCSD(T) on average, and at most 0.04 eV (3%), and bound every complex a little too weakly.", "charges_and_bond_orders": "Charges, Wiberg's bond orders (both in intrinsic atomic orbitals) and frontier levels are ωB97M-V's in SMD. Atoms are numbered by their lines in that point's own structure, and angles are in degrees.", "free_energies": "A free energy adds to each method's energy the zero-point and thermal terms of a rigid rotor and harmonic oscillator, with Grimme's free-rotor entropy for soft modes, at 1 mol/L. Each state is the lowest arrangement that was found for it, with no symmetry number or entropy of conformers, so values are for one bond. Changes of conformer and of hydrogen bonds, the moves of protons away from an intermediate's centre or within the reactants' and products' complexes, and a metal's uptake of water are all taken to be fast.", "barriers_and_rates": "The barrier is the largest rise in free energy along the path, from the separate reactants, their complex, or any intermediate that is reached before that rise's top. B3LYP-D4, with estimated thermal terms, judges which minima off the path are so reached. But where such a minimum seemed deep enough to raise the barrier, and its way in lay within about 30 kJ/mol of that top, ωB97M-V at 25 °C settles it for all methods. Every method's barrier is along the path that is lowest by ωB97M-V, which needn't be its own lowest. Rates are Eyring's, with no tunnelling or recrossing. The continuum is that of pure water at 25 °C at every temperature, which is a rough stand-in for a hot or concentrated bath, and its own entropy is counted in the energy. Bringing molecules together costs a gas's entropy here, so a barrier from the separate reactants probably grows too fast with temperature, by roughly 15 kJ/mol in 100 K, and these rates give no reliable activation energy."}, "known_errors": "These calculations missed their check against measurements, in every method. On 31 measured rates of molecules in water, ωB97M-V's barriers are 13 kJ/mol (17%) off on average, which is over a hundredfold in rate. It orders 49 of 53 clearly different pairs of molecules' rates rightly, but its differences are about as far off as the measured ones are large. Against 19 etch rates of Si, Ge and their compounds, each taken as one site's barrier, it's 27 kJ/mol (30%) off, and orders only 16 of 21 clear pairs rightly, so it doesn't predict selectivities. Its 22 activation energies are 30 kJ/mol (51%) too low on average. No molecule tested an oxidation, fluoride's attack on Si, or any bond of Si or Ge but Si–O, and nothing tested HfO₂, ZrO₂, a low-k film or any III–V compound but AlN. For bonds of Ge, ωB97M-V rightly makes SiGe slower than Si in TMAH, but with a barrier 40 kJ/mol (46%) too high. That of Ge in H₂O₂ is 57 (83%) too high, which wrongly makes it slower than Si there, though it really etches far faster. H₃O⁺ has to stay beside the bond, and one of its own few waters attacks, so its barrier is probably higher than in a bath. Water's own path also runs in such a bath, so a barrier above water's doesn't mean that this etchant slows the step. In our own tests, three new searches in place of the one, with an earlier and less thorough way of following them up, moved 102 barriers by 4 kJ/mol (6%) on average, 13 of them by over 10, and by at most 26. Converging and vibrating the structures again in a triple-zeta basis on every atom moved 21 smaller cases' barriers by 1.2 kJ/mol (1.4%) on average, and by at most 4. The forces leave out the grid's response. Adding it, on a finer grid, moved 34 structures' free energies by 0.3 kJ/mol on average (0.4% of a typical barrier), and by at most 3.", "separate_reactants": {"about": "The zero of every level is the cluster alone at 1 mol/L, and the etchant together with its waters at 1 mol/L, each in the continuum.", "cluster": {"centre": "Ge2", "centre's_charge": 0.46, "centre's_neighbours": [{"atoms": "Ge2–Ge5", "group": "GeH₃, which leaves", "length_ang": 2.448, "bond_order": 0.95, "charge": 0.26}, {"atoms": "Ge2–O1", "group": "OH", "length_ang": 1.853, "bond_order": 0.73, "charge": -0.89, "hydrogen_bonds_accepted": 0, "angle_from_the_leaving_atom": 108}, {"atoms": "Ge2–Ge3", "group": "GeH₃", "length_ang": 2.44, "bond_order": 0.97, "charge": 0.28, "angle_from_the_leaving_atom": 113}, {"atoms": "Ge2–Ge4", "group": "GeH₃", "length_ang": 2.448, "bond_order": 0.95, "charge": 0.26, "angle_from_the_leaving_atom": 112}], "highest_filled_eV": -8.948, "lowest_empty_eV": 0.971}, "etchant_with_its_waters": {"molecules": "H₃O⁺ + 3 H₂O", "highest_filled_eV": -12.24, "imaginary_modes_counted_as_real_per_cm": ["30i"]}}, "mechanism": "direct: no adduct of the new group was found to lie on the path", "lowest_path_found": [{"point": "the reactants' complex", "molecules": "Ge₄H₁₁O⁺ + 4 H₂O", "free_energy_at_25_C_kJ_per_mol": {"ωB97M-V": 13.8, "PBE0-D3(BJ)": 9.6, "r²SCAN-D4": 14.9, "LC-ωPBE-D3(BJ)": 14.3, "ωB97M-V in C-PCM": 25.4}, "energy_without_thermal_terms_by_ωB97M-V_kJ_per_mol": -54.5, "centre": "Ge2", "centre's_charge": 0.4, "centre's_neighbours": [{"atoms": "Ge2–Ge5", "group": "GeH₃, which leaves", "length_ang": 2.442, "bond_order": 0.97, "charge": 0.31}, {"atoms": "Ge2–O1", "group": "OH₂", "length_ang": 1.94, "bond_order": 0.58, "charge": -0.69, "hydrogen_bonds_accepted": 0, "angle_from_the_leaving_atom": 100}, {"atoms": "Ge2–Ge3", "group": "GeH₃", "length_ang": 2.448, "bond_order": 0.96, "charge": 0.29, "angle_from_the_leaving_atom": 115}, {"atoms": "Ge2–Ge4", "group": "GeH₃", "length_ang": 2.442, "bond_order": 0.97, "charge": 0.31, "angle_from_the_leaving_atom": 119}], "imaginary_modes_counted_as_real_per_cm": ["18i"]}, {"point": "saddle 1", "what": "Between the two ends of its descents, Ge2–O7 forms, Ge2–Ge5 breaks and H10 moves from O1 to Ge5.", "unstable_mode_per_cm": "45i", "that_mode_mostly_changes": ["Ge2–Ge5", "Ge5–H10"], "free_energy_at_25_C_kJ_per_mol": {"ωB97M-V": 163.7, "PBE0-D3(BJ)": 164.6, "r²SCAN-D4": 162.1, "LC-ωPBE-D3(BJ)": 179.9, "ωB97M-V in C-PCM": 184.7}, "energy_without_thermal_terms_by_ωB97M-V_kJ_per_mol": 105.4, "centre": "Ge2", "centre's_charge": 0.82, "centre's_neighbours": [{"atoms": "Ge2–Ge5", "group": "GeH₃, which leaves", "length_ang": 3.622, "bond_order": 0.09, "charge": -0.33}, {"atoms": "Ge2–O1", "group": "OH₂", "length_ang": 1.941, "bond_order": 0.55, "charge": -0.67, "hydrogen_bonds_accepted": 0, "angle_from_the_leaving_atom": 62}, {"atoms": "Ge2–Ge3", "group": "GeH₃", "length_ang": 2.45, "bond_order": 0.94, "charge": 0.35, "angle_from_the_leaving_atom": 82}, {"atoms": "Ge2–Ge4", "group": "GeH₃", "length_ang": 2.454, "bond_order": 0.94, "charge": 0.34, "angle_from_the_leaving_atom": 87}, {"atoms": "Ge2–O7", "group": "OH₂", "length_ang": 1.9, "bond_order": 0.62, "charge": -0.67, "hydrogen_bonds_accepted": 0, "angle_from_the_leaving_atom": 156}], "other_changing_bonds": [{"atoms": "O1–H10", "length_ang": 1.044, "bond_order": 0.62}, {"atoms": "Ge5–H10", "length_ang": 2.192, "bond_order": 0.22}]}, {"point": "the products' complex", "molecules": "Ge₃H₈O₂ + GeH₄ + H₃O⁺ + 2 H₂O", "free_energy_at_25_C_kJ_per_mol": {"ωB97M-V": 22.6, "PBE0-D3(BJ)": 31.9, "r²SCAN-D4": 25.6, "LC-ωPBE-D3(BJ)": 23.7, "ωB97M-V in C-PCM": 34.0}, "energy_without_thermal_terms_by_ωB97M-V_kJ_per_mol": -34.2, "centre": "Ge2", "centre's_charge": 0.89, "centre's_neighbours": [{"atoms": "Ge2–Ge5", "group": "GeH₄, which leaves", "length_ang": 4.087, "bond_order": 0, "charge": 0.39}, {"atoms": "Ge2–O1", "group": "OH", "length_ang": 1.842, "bond_order": 0.73, "charge": -0.83, "hydrogen_bonds_accepted": 1}, {"atoms": "Ge2–Ge3", "group": "GeH₃", "length_ang": 2.442, "bond_order": 0.95, "charge": 0.29}, {"atoms": "Ge2–Ge4", "group": "GeH₃", "length_ang": 2.45, "bond_order": 0.94, "charge": 0.29}, {"atoms": "Ge2–O7", "group": "OH", "length_ang": 1.855, "bond_order": 0.69, "charge": -0.8, "hydrogen_bonds_accepted": 1}]}], "barrier": {"at_25_C_kJ_per_mol": {"ωB97M-V": 163.7, "PBE0-D3(BJ)": 164.6, "r²SCAN-D4": 162.1, "LC-ωPBE-D3(BJ)": 179.9, "ωB97M-V in C-PCM": 184.7}, "range_over_the_methods_kJ_per_mol": 22.6, "that_range_as_percent_of_ωB97M-V's_barrier": 14, "by_ωB97M-V_it_runs": "from the separate reactants to saddle 1", "its_parts_by_ωB97M-V_kJ_per_mol": {"energy_in_a_vacuum": 149.1, "the_continuum": -43.7, "zero_point_energy": 0.6, "thermal_enthalpy": -2.7, "minus_T_times_entropy": 60.3}, "the_same_rise_by_the_structures'_B3LYP-D4_kJ_per_mol": 163.3}, "rates": [{"celsius": 25, "barrier_by_ωB97M-V_kJ_per_mol": 163.7, "log10_of_the_rate_per_second_with_1_mol_per_L_of_etchant": {"ωB97M-V": -15.9, "PBE0-D3(BJ)": -16.0, "r²SCAN-D4": -15.6, "LC-ωPBE-D3(BJ)": -18.7, "ωB97M-V in C-PCM": -19.6}, "log10_of_the_dilute_rate_constant_from_the_separate_reactants_by_ωB97M-V_L_per_mol_s": -15.9}, {"celsius": 80, "barrier_by_ωB97M-V_kJ_per_mol": 174.8, "log10_of_the_rate_per_second_with_1_mol_per_L_of_etchant": {"ωB97M-V": -13.0, "PBE0-D3(BJ)": -13.1, "r²SCAN-D4": -12.8, "LC-ωPBE-D3(BJ)": -15.4, "ωB97M-V in C-PCM": -16.1}}, {"celsius": 160, "barrier_by_ωB97M-V_kJ_per_mol": 190.9, "log10_of_the_rate_per_second_with_1_mol_per_L_of_etchant": {"ωB97M-V": -10.1, "PBE0-D3(BJ)": -10.2, "r²SCAN-D4": -9.9, "LC-ωPBE-D3(BJ)": -12.0, "ωB97M-V in C-PCM": -12.6}}], "net_reaction": {"about": "That bond's reaction with the neutral reagent, between separate molecules in the continuum with no explicit water, each at 1 mol/L but for water, which is pure. Against eight measured equilibria, ωB97M-V's net reactions are 28 kJ/mol (109%) too favourable for the four in which HF replaces a borate's OH, and 6 (47%) off on average for the rest.", "smiles": "O + [OH][Ge]([GeH3])([GeH3])[GeH3] >> [GeH4] + [OH][Ge]([OH])([GeH3])[GeH3]", "free_energy_at_25_C_kJ_per_mol": {"ωB97M-V": -13.0, "PBE0-D3(BJ)": 0.5, "r²SCAN-D4": -11.3, "LC-ωPBE-D3(BJ)": -7.6, "CCSD(T)": -5.7, "ωB97M-V in C-PCM": -12.5}, "energy_without_thermal_terms_by_ωB97M-V_kJ_per_mol": 6.0}, "other_saddles_or_held_points": {"about": "These are the structures' own B3LYP-D4 energies, with no thermal terms, above the reactants' complex. None is on the paths above.", "list": [{"between": ["the products' complex", "an intermediate with the bond broken and nothing in its place"], "is_a_saddle": false, "energy_kJ_per_mol": 111.3, "changing_bonds_ang": ["Ge–O 3.46"]}, {"between": ["the reactants' complex", "an intermediate with the bond broken and nothing in its place"], "is_a_saddle": true, "energy_kJ_per_mol": 182.0, "changing_bonds_ang": ["Ge–Ge 2.77", "Ge–H 1.79", "O–H 1.48"]}]}, "starts_in_the_search": 9689, "series": ["Ge–GeH₃, with OH or GeH₃ on the centre, in which what changes is the number of GeH₃ groups on the centre", "Ge(OH)–GeH₃, with SiH₃ or GeH₃ on the centre, in which what changes is the number of GeH₃ groups on the centre", "M(OH) with three M′H₃ groups, one of which leaves, in which what changes is the elements M and M′", "Ge(GeH₃)₂(OH)–GeH₃ with each etchant"], "structures_ang": {"the separate cluster": ["O 1.808 0.984 -0.810", "Ge 0.306 0.133 -0.140", "Ge 0.783 -2.222 -0.567", "Ge 0.159 0.662 2.246", "Ge -1.631 0.958 -1.389", "H 1.740 1.945 -0.694", "H 2.061 -2.662 0.175", "H -0.398 -3.080 -0.070", "H 0.976 -2.472 -2.077", "H 1.419 0.174 2.992", "H 0.029 2.186 2.452", "H -1.077 -0.023 2.864", "H -1.779 2.484 -1.209", "H -2.918 0.277 -0.878", "H -1.479 0.656 -2.895"], "the reactants' complex": ["O 0.277 -1.335 -0.485", "Ge 1.377 0.205 -0.910", "Ge 0.383 2.037 0.374", "Ge 3.536 -0.563 -0.069", "Ge 1.045 0.334 -3.326", "O -1.867 -0.579 2.967", "O 0.319 -1.838 2.016", "O -3.111 0.592 0.766", "O -2.133 -0.950 -1.278", "H -0.696 -1.214 -0.789", "H -0.961 2.466 -0.245", "H 0.159 1.590 1.830", "H 1.352 3.234 0.348", "H 4.574 0.556 -0.268", "H 3.979 -1.827 -0.828", "H 3.399 -0.881 1.432", "H 1.791 1.569 -3.862", "H -0.463 0.475 -3.610", "H 1.584 -0.938 -4.005", "H -1.669 0.124 3.604", "H -2.315 -0.125 2.216", "H -0.451 -1.347 2.414", "H 0.279 -1.558 0.522", "H 1.115 -1.412 2.372", "H -4.076 0.653 0.847", "H -2.809 1.506 0.638", "H -2.547 -0.369 -0.593", "H -2.070 -0.404 -2.078"], "saddle 1": ["O 0.563 -0.631 0.871", "Ge -0.783 0.092 -0.326", "Ge -2.946 -0.497 0.661", "Ge 0.130 -0.009 -2.601", "Ge -0.326 -3.499 -0.218", "O -1.259 2.433 2.587", "O -0.485 1.893 0.201", "O 2.940 0.139 0.088", "O 1.876 2.658 -0.293", "H 0.440 -1.649 0.675", "H -3.483 -1.699 -0.123", "H -3.852 0.734 0.508", "H -2.688 -0.837 2.134", "H 1.575 -0.510 -2.485", "H -0.745 -0.979 -3.403", "H 0.069 1.415 -3.175", "H -1.356 -4.408 0.576", "H -1.029 -3.602 -1.636", "H 0.777 -4.614 -0.469", "H 1.509 -0.376 0.605", "H -0.983 3.310 2.898", "H -0.883 1.808 3.230", "H -0.756 2.131 1.160", "H 0.468 2.257 -0.003", "H 3.187 -0.319 -0.733", "H 3.682 0.005 0.699", "H 1.977 2.939 -1.216", "H 2.382 1.815 -0.214"], "the products' complex": ["O -0.190 -2.611 -0.426", "Ge 0.070 -0.886 -1.016", "Ge -2.033 0.229 -0.472", "Ge 1.166 -0.939 -3.206", "Ge 1.306 2.988 -1.433", "O -1.071 1.499 3.148", "O 1.271 -0.185 0.213", "O 0.500 -0.494 2.616", "O -0.756 -2.678 2.212", "H 1.349 4.347 -2.156", "H -2.795 -0.635 0.549", "H -2.866 0.386 -1.755", "H -1.731 1.613 0.127", "H 1.353 -2.410 -3.619", "H 0.279 -0.211 -4.228", "H 2.530 -0.239 -3.090", "H 0.328 2.052 -2.164", "H 2.712 2.364 -1.435", "H 0.831 3.193 0.015", "H 0.504 -3.221 -0.725", "H -1.697 1.323 3.868", "H -1.626 1.695 2.374", "H 0.874 -0.328 1.669", "H 2.195 -0.412 0.022", "H -0.136 0.270 2.834", "H -0.053 -1.363 2.530", "H -1.717 -2.601 2.315", "H -0.598 -2.746 1.232"]}, "run_times": ["search by a learned potential (OrbMol-v2) plus a model of solvation (28 atoms): 818 s on 32 vCPUs (AMD EPYC).", "convergence of saddles, with the descents to their ends, by B3LYP-D4 in C-PCM water, in PySCF, 3 runs (28 atoms): 616 to 1,835 s each on 16 vCPUs (AMD EPYC, Intel Xeon).", "relaxation of the lowest candidates by B3LYP-D4 in C-PCM water, in PySCF, 3 runs (28 atoms): 539 to 687 s each on 16 vCPUs (AMD EPYC).", "vibrations by B3LYP-D4 in C-PCM water, in PySCF, 3 runs (28 atoms): 678 to 1,259 s each on 32 vCPUs (AMD EPYC).", "def2-TZVPD single points in PySCF, in four functionals in SMD water, and in ωB97M-V also in C-PCM and a vacuum, 5 runs (28 atoms): 723 to 1,514 s each on 8 vCPUs (AMD EPYC, Intel Xeon).", "search by a learned potential (OrbMol-v2) plus a model of solvation, 3 runs (13 to 15 atoms): 31 to 310 s each on 16 vCPUs (AMD EPYC, Intel Xeon).", "relaxation of the lowest candidates by B3LYP-D4 in C-PCM water, in PySCF (15 atoms): 80 s on 8 vCPUs (AMD EPYC).", "vibrations by B3LYP-D4 in C-PCM water, in PySCF, 2 runs (13 to 15 atoms): 180 to 257 s each on 16 vCPUs (AMD EPYC, Intel Xeon).", "relaxation of the lowest candidates by B3LYP-D4 in C-PCM water, in PySCF, 4 runs (3 to 13 atoms): 17 to 264 s each on 4 vCPUs (AMD EPYC).", "vibrations by B3LYP-D4 in C-PCM water, in PySCF, 3 runs (3 to 13 atoms): 7 to 149 s each on 4 vCPUs (AMD EPYC, Intel Xeon).", "search by a learned potential (OrbMol-v2) plus a model of solvation, 2 runs (3 to 5 atoms): 10 to 15 s each on 4 vCPUs (AMD EPYC).", "def2-TZVPD single points in PySCF, in four functionals in SMD water, and in ωB97M-V also in C-PCM and a vacuum, 5 runs (3 to 15 atoms): 18 to 275 s each on 4 vCPUs (AMD EPYC)."]}